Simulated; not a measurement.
{"material": "amorphous Hf₉₁Al₉ oxide", "family": "amorphous high-κ oxides", "design": {"base": "Hf", "second": "Al", "second_percent": 9, "third": null, "third_percent": 0, "fourth": null, "fourth_percent": 0, "nitrogen": 0}, "nominal_atomic_percent": {"Al": 3.05, "Hf": 30.8, "O": 66.16}, "method": "One cell of this glass, which learned potentials quenched from the melt and DFT then relaxed. One cell's values scatter about the glass's. Springs kept the hot anions from pairing. So fast a quench leaves more disorder than a real glass has, and the composition may really crystallise or unmix. VASP then calculated the cells in r²SCAN+rVV10 at one k-point, without spin. A cell counts as relaxed if no force is over 0.15 eV/Å. A learned potential proposes how the ions follow a strain or a field, and directions in which it slides are pinned. That can leave one cell's modulus a fifth too high. The moduli are Voigt's averages, an upper bound. Neighbours are counted within 1.32 times the cation's usual distance to its three nearest anions, and their means are over the cations. The mean bond length averages each kind of bond's median. The formation energy is from the elements' crystals and molecules, whose runs had their own cutoff and k-meshes, with no correction. The electrons' responses are plain r²SCAN's. The spectrum is of independent electrons on a finer mesh, with the empty bands raised by HSE06's shift. Tauc's line is fitted where α is 30,000 to 200,000 per cm, and no gap is given where it ends well below the cells' lowest transitions. The index is at 633 nm, from ε∞ in a finite field, with that spectrum's dispersion.", "check_against_measurements": {"summary": "Against measurements on dense films and bulk glasses of oxides and oxynitrides, this method's mean error, and its root-mean-square error in a change, were: density 1% low and 5% (45 cases); Young's modulus 18% low and 21% (29 cases); index 1% high and 3% (34 cases); dielectric constant κ 3% low and 37% (76 cases); Tauc gap 13% low and 23% (31 cases, and 1 with no value). Over amorphous materials of all sorts, they were 1% high and 2% for 50 bond lengths, and 1% high and 13% for 53 coordination numbers. No formation energy or thermal conductivity was compared.", "properties": {"density": {"bar": "met", "least_change_taken_as_resolved": "12%"}, "Young's modulus": {"bar": "missed, with an error in a change of 21% (23% among films), against a bar of 11% and 64% for predicting no change", "least_change_taken_as_resolved": "26%"}, "refractive index": {"bar": "missed, with an error in a change of 4.1% among films, against a bar of 3.5% and 19% for predicting no change", "least_change_taken_as_resolved": "7%"}, "dielectric constant κ": {"bar": "missed, with an error in a change of 37% (45% among films), against a bar of 15% and 90% for predicting no change", "least_change_taken_as_resolved": "57%"}, "Tauc gap": {"bar": "missed, with an error in a change of 23%, against a bar of 9% and 39% for predicting no change", "least_change_taken_as_resolved": "26%"}, "mean bond length": {"bar": "missed, with an error in a change of 2.7% among films, against a bar of 2% and 22% for predicting no change", "least_change_taken_as_resolved": "4%"}, "mean coordination number": {"bar": "missed, with an error in a change of 13% (15% among films), against a bar of 10% and 69% for predicting no change", "least_change_taken_as_resolved": "17%"}}}, "atoms_in_the_cell": {"Al": 2, "Hf": 31, "O": 65}, "density_g_per_cm3": 8.975, "youngs_modulus_gpa": 140.438, "mean_coordination": 6.182, "mean_bond_length_angstrom": 2.085, "formation_energy_ev_per_atom": -3.691, "static_dielectric_constant": 18.828, "refractive_index": 2.056, "tauc_gap_ev": 5.58, "bulk_modulus_gpa": 118.098, "shear_modulus_gpa": 53.94, "electronic_dielectric_constant": 4.109, "hse06_gap_between_levels_at_gamma_ev": 5.646, "failures": [], "structure_from_the_learned_potential": {"cubic_cell_side_angstrom": 10.72, "positions_angstrom": {"Al": [[4.465, 2.17, 3.731], [1.92, 4.117, 10.374]], "Hf": [[8.092, 8.032, 6.26], [1.979, 6.076, 8.205], [9.706, 6.493, 9.809], [2.504, 10.52, 3.291], [8.153, 5.059, 4.554], [5.382, 0.119, 6.05], [10.701, 1.23, 9.269], [9.956, 4.891, 6.977], [5.996, 3.368, 6.429], [0.813, 9.157, 0.808], [10.409, 2.519, 4.281], [3.473, 9.984, 9.379], [3.478, 7.374, 1.6], [4.49, 7.628, 7.196], [7.736, 0.279, 8.331], [5.283, 4.834, 2.88], [0.644, 5.468, 2.516], [10.402, 10.038, 4.378], [8.345, 10.013, 1.06], [5.707, 8.453, 3.689], [7.843, 3.262, 9.125], [0.293, 8.86, 7.984], [7.572, 1.091, 3.678], [5.064, 4.798, 9.991], [8.235, 6.986, 1.972], [2.404, 1.389, 6.395], [2.656, 4.473, 5.447], [6.763, 7.859, 9.181], [1.52, 2.127, 1.624], [5.579, 1.785, 0.538], [8.629, 3.708, 1.432]], "O": [[5.617, 2.75, 2.435], [10.085, 4.288, 5.056], [1.914, 0.064, 1.229], [8.993, 4.905, 8.761], [8.659, 7.809, 8.333], [7.287, 5.21, 2.514], [1.343, 2.424, 10.342], [2.467, 8.098, 7.903], [7.441, 9.673, 9.948], [6.144, 4.738, 4.833], [9.569, 6.169, 3.326], [5.112, 9.091, 8.555], [1.535, 7.042, 1.608], [7.372, 7.425, 4.346], [8.38, 3.035, 3.451], [1.725, 5.586, 4.094], [10.624, 3.395, 2.393], [7.708, 6.8, 10.62], [2.967, 8.542, 0.068], [6.467, 7.201, 7.175], [9.255, 1.031, 4.99], [2.0, 4.211, 1.409], [5.978, 1.942, 4.853], [9.99, 8.886, 5.984], [3.863, 9.089, 2.733], [8.0, 3.844, 6.435], [3.232, 1.637, 2.528], [7.376, 1.013, 1.652], [3.817, 0.734, 4.725], [0.898, 9.184, 2.992], [8.797, 10.164, 3.108], [5.06, 6.671, 9.192], [10.109, 10.693, 0.335], [6.289, 10.324, 4.181], [0.773, 5.348, 9.793], [4.613, 5.731, 1.081], [7.183, 9.841, 6.745], [9.702, 10.313, 8.33], [3.866, 3.852, 3.913], [1.267, 4.605, 7.009], [4.485, 0.279, 10.671], [0.269, 8.079, 9.839], [3.134, 4.831, 9.318], [0.081, 6.72, 7.736], [6.076, 4.06, 8.365], [6.861, 8.529, 1.928], [9.558, 5.454, 0.935], [6.921, 3.879, 0.201], [4.267, 3.092, 10.68], [9.317, 2.721, 10.611], [0.596, 1.049, 3.155], [9.579, 8.301, 1.261], [9.006, 1.901, 8.211], [6.375, 1.471, 7.24], [1.568, 2.743, 5.028], [8.904, 6.241, 6.025], [0.986, 1.781, 7.659], [1.414, 10.295, 9.154], [4.64, 6.737, 3.338], [3.73, 0.228, 7.411], [4.792, 8.79, 5.596], [6.887, 1.524, 9.74], [3.866, 2.996, 6.441], [3.5, 5.932, 6.687], [1.47, 10.581, 5.274]]}}, "structure_relaxed_by_dft": {"cubic_cell_side_angstrom": 10.703, "positions_angstrom": {"Al": [[4.462, 2.164, 3.731], [1.919, 4.103, 10.354]], "Hf": [[8.078, 8.012, 6.235], [1.984, 6.074, 8.199], [9.686, 6.492, 9.815], [2.502, 10.506, 3.293], [8.153, 5.032, 4.548], [5.373, 0.121, 6.047], [10.667, 1.237, 9.265], [9.947, 4.9, 6.988], [5.966, 3.375, 6.414], [0.819, 9.127, 0.809], [10.395, 2.518, 4.268], [3.464, 9.965, 9.359], [3.467, 7.352, 1.602], [4.486, 7.617, 7.185], [7.723, 0.274, 8.312], [5.273, 4.825, 2.884], [0.624, 5.451, 2.488], [10.388, 10.023, 4.371], [8.335, 9.997, 1.055], [5.682, 8.456, 3.675], [7.827, 3.26, 9.061], [0.29, 8.85, 7.969], [7.562, 1.097, 3.671], [5.061, 4.796, 9.976], [8.202, 6.973, 1.976], [2.398, 1.392, 6.393], [2.638, 4.476, 5.435], [6.759, 7.849, 9.168], [1.522, 2.11, 1.622], [5.583, 1.78, 0.532], [8.592, 3.674, 1.41]], "O": [[5.623, 2.733, 2.439], [10.063, 4.264, 5.084], [1.917, 0.061, 1.229], [8.987, 4.902, 8.77], [8.652, 7.797, 8.323], [7.273, 5.188, 2.503], [1.346, 2.41, 10.328], [2.484, 8.097, 7.907], [7.441, 9.653, 9.934], [6.138, 4.742, 4.831], [9.544, 6.133, 3.328], [5.118, 9.085, 8.539], [1.519, 7.037, 1.601], [7.36, 7.437, 4.325], [8.37, 3.04, 3.453], [1.711, 5.575, 4.07], [10.6, 3.379, 2.388], [7.672, 6.772, 10.613], [2.972, 8.522, 0.07], [6.462, 7.191, 7.165], [9.234, 1.03, 4.972], [1.999, 4.2, 1.407], [5.974, 1.948, 4.85], [9.975, 8.872, 5.984], [3.846, 9.067, 2.727], [7.98, 3.836, 6.475], [3.235, 1.632, 2.531], [7.413, 1.051, 1.631], [3.809, 0.74, 4.725], [0.893, 9.167, 2.987], [8.777, 10.138, 3.101], [5.041, 6.668, 9.168], [10.098, 10.677, 0.345], [6.256, 10.331, 4.141], [0.77, 5.337, 9.78], [4.604, 5.716, 1.085], [7.175, 9.826, 6.719], [9.68, 10.29, 8.344], [3.862, 3.842, 3.914], [1.27, 4.601, 7.004], [4.498, 0.261, 10.658], [0.288, 8.061, 9.822], [3.131, 4.83, 9.309], [0.089, 6.715, 7.724], [6.045, 4.058, 8.345], [6.835, 8.525, 1.909], [9.534, 5.434, 0.944], [6.907, 3.873, 0.179], [4.266, 3.084, 10.659], [9.314, 2.714, 10.562], [0.602, 1.033, 3.16], [9.557, 8.266, 1.235], [8.993, 1.892, 8.172], [6.36, 1.478, 7.232], [1.569, 2.737, 5.018], [8.884, 6.227, 6.015], [0.975, 1.787, 7.654], [1.41, 10.283, 9.14], [4.633, 6.721, 3.34], [3.729, 0.23, 7.401], [4.8, 8.782, 5.583], [6.882, 1.526, 9.713], [3.855, 2.995, 6.434], [3.491, 5.93, 6.663], [1.464, 10.566, 5.276]]}}, "run_times": ["melt and quench on the learned potential PET-MAD-S 1.6 (with VASP's single points, to correct its pressure), 2 runs (98 to 103 atoms): 5,859 to 6,130 s each on 4 vCPUs (AMD EPYC).", "r²SCAN+rVV10 relaxation in VASP, 6 runs (98 to 103 atoms): 301 to 1,627 s each on 16 vCPUs (AMD EPYC, Intel Xeon).", "r²SCAN response to a field in VASP, 4 runs (98 to 103 atoms): 829 to 1,799 s each on 16 vCPUs (AMD EPYC, Intel Xeon).", "r²SCAN+rVV10 force constants in VASP, 4 runs (98 to 103 atoms): 708 to 1,133 s each on 16 vCPUs (AMD EPYC).", "r²SCAN+rVV10 elastic constants in VASP, 6 runs (98 to 103 atoms): 741 to 1,179 s each on 16 vCPUs (AMD EPYC, Intel Xeon).", "HSE06 levels in VASP, 4 runs (98 to 103 atoms): 182 to 392 s each on 16 vCPUs (AMD EPYC, Intel Xeon).", "r²SCAN optical spectrum in VASP, 4 runs (98 to 103 atoms): 512 to 831 s each on 16 vCPUs (AMD EPYC).", "melt and quench on the learned potential PET-MAD-S 1.6, 4 runs (98 to 100 atoms): 3,828 to 9,677 s each on 4 vCPUs (AMD EPYC, Intel Xeon)."]}